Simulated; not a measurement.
{"property": "adsorption energy", "adsorbate": "AlCl3", "adsorbate_name": "aluminium trichloride", "adsorbate_formula": "AlCl3", "surface": "Cu(100), with half a layer of Cl in fourfold hollows (c(2×2))", "series": ["Adsorption of the methylaluminium chlorides on Cu(100), with half a layer of Cl in fourfold hollows (c(2×2)), changing the number of Cl", "Adsorption of compounds of Al on Cu(100), with half a layer of Cl in fourfold hollows (c(2×2)), changing the ligands"], "definition": "The energy of the slab with one adsorbate, less those of the relaxed clean slab and the free adsorbate, so that a negative one means binding. It has no zero-point, thermal or spin–orbit term.", "method": "Plane-wave PAW DFT, with a dipole correction and Gaussian smearing of 0.2 eV, extrapolated to none. r²SCAN+rVV10 relaxed the slabs at a cutoff of 570 eV with a shifted 2×2 mesh, and their energies are single points with a shifted 4×4 mesh. rev-vdW-DF2 and vdW-DF2 each relaxed the lowest structure and its references again, with no search of its own (so a looser form may be lower in it) and with the slab scaled to its own lattice, at 510 eV (570 for vdW-DF2). The free adsorbate is in a box, at Γ with 0.01 eV of smearing. The DFT code's cutoffs are the middle of a smooth edge, and its single points have its search for lower electronic states. The slab's runs have no spin.", "slab": "The slab was cut from the bulk crystal, with 4 atomic layers. The lowest 2 are held at the bulk's places. Its cell has 64 Cu and 8 Cl, and one adsorbate on one side, which is 0.99 per nm².", "search": "The learned potential PET-MAD with D3 and another learned potential proposed poses from 208 starts and 48 further moves. DFT took a few steps in 8 trials, and went on to relax 3. The search was for the whole molecule, and didn't look for its reactions, whose products may lie much lower. Starts were put in contact, so a barrier may lie between the gas and a structure here.", "known_errors": "This sort of face wasn't checked against measurements. On others r²SCAN+rVV10 mostly bound small adsorbates too strongly, with mean errors of 23% for atoms, radicals and CO on bare metals, 31% for other molecules there and 41% on bare conducting compounds. Against the RPA on its own structures, on Cu, Ru, Mo and TiN, r²SCAN+rVV10 bound molecules more strongly by 0.42 eV on average (44%, in 38 cases), and atoms and radicals by 0.45 eV (12%, in 17). rev-vdW-DF2 did so by 21% and 13%. In 70 random cases, two searches that were at least as thorough as this one differed by over 0.05 eV in five (by up to 1.2 eV, or about 50%), and in a sixth only one of them found a minimum with the molecule whole. So a lower structure is missed in a few per cent or more. In 25 cases, 1.3 to 2 times the area moved the energy by 0.02 eV on average (1%), and 0.19 at most. On ten metallic faces two more held layers moved CO's and O's energies by 0.06 eV on average (2%), and by 0.13 at most.", "notes": ["The energies count from a single molecule, but its vapour can be largely dimers or larger clusters, from which it would bind less strongly."], "doubts": ["Some of these results are doubtful; see the notes after them."], "adsorption_energy_eV": {"r²SCAN+rVV10": -0.7, "rev-vdW-DF2": -0.61, "vdW-DF2": -0.57}, "agreement": "The 3 functionals agree on the sign. They span 0.13 eV, or 19% of r²SCAN+rVV10's value.", "the_same_from_half_of_Al2Cl6_eV": {"r²SCAN+rVV10": 0.02, "rev-vdW-DF2": 0.02, "vdW-DF2": -0.08}, "log10_of_the_desorption_rate_per_s": {"about": "Only an estimate, which takes the binding energy for the barrier. Its prefactor of 1e16 per second is assumed, and could be off by two or three powers of ten. Each 0.1 eV of error in the energy is about another, and r²SCAN+rVV10 mostly binds too strongly, so the true rate is probably higher, and may lie outside the range. A reaction may come first.", "150 °C": {"r²SCAN+rVV10": 8, "range_over_the_functionals": [8, 9]}, "300 °C": {"r²SCAN+rVV10": 10, "range_over_the_functionals": [10, 11]}}, "in_r²SCAN+rVV10": {"geometry": {"about": "A bond here is a distance within 0.4 Å of the sum of two covalent radii, or 0.3 Å with H.", "binding": "Its Al is bonded to 1 Cl of the surface.", "bonds_to_the_surface": {"adsorbate Al (which had bonds to 3 Cl) to surface Cl (which had bonds to 4 Cu)": {"ang": [2.44], "bond_index_ICOBI": [0.37]}}, "height_of_its_lowest_Al_over_the_outermost_Cl_ang": 2.5, "its_most_changed_bonds_free_and_adsorbed_ang": {"Al–Cl": [[2.066, 2.097], [2.066, 2.097], [2.066, 2.09]]}, "angles_free_and_adsorbed_deg": {"at its bonded Al": [[120.0, 120.0, 120.0], [116.2, 118.2, 118.2]]}, "largest_move_in_the_slab_but_for_H_ang": {"Cl": 0.13}, "shortest_distance_to_its_periodic_images_ang": 6.74}, "parts_of_the_energy_eV": {"straining_the_slab": 0.06, "straining_the_adsorbate": 0.2, "joining_the_two_in_those_shapes": -0.96}, "rVV10's_term_within_the_whole_eV": -0.32, "bader_charges_e": {"net_on_the_adsorbate's_atoms": 0.01, "at_its_closest_bonds_before_and_after": {"adsorbate Al (which had bonds to 3 Cl)": [2.44, 2.46], "surface Cl (which had bonds to 4 Cu)": [-0.54, -0.69]}}, "dipole_of_the_free_adsorbate_debye": 0.0, "work_function_clean_and_covered_eV": [5.36, 6.36], "vibrations": {"about": "Harmonic and unscaled. The slab is fixed but for atoms bonded to the adsorbate (unless 6.5 or more times as heavy as their partner), so some modes are partly the slab's. The zero-point change is with all of it fixed. The adsorbed list has only modes with over 12% of their kinetic energy on the adsorbate. Modes against the surface are rough, and those under 100 cm⁻¹ aren't listed.", "free_per_cm": [626, 624, 385, 200, 146, 145], "adsorbed_per_cm": [581, 569, 378, 225, 210, 165, 162, 137, 132], "change_of_zero_point_energy_on_adsorption_eV": 0.02}, "other_relaxed_structures": [{"binding": "It has become AlCl4 (with Cl from the slab, bonded to the surface's Cu). Within the slab 4 Cu–Cl bonds opened.", "energy_from_the_same_zero_eV": -0.7}], "structure": {"about": "In Å, from the slab's nearest atom, with z along the outward normal.", "cell_ang": [[10.07, 0.0, 0.0], [0.0, 10.07, 0.0], [0.0, 0.0, 28.0]], "adsorbate": ["Al -0.37 0.37 2.38", "Cl 0.11 2.41 2.50", "Cl -2.41 -0.11 2.50", "Cl 1.01 -1.01 3.11"], "nearest_atoms_of_the_slab": ["Cl 0.00 0.00 0.00", "Cl -2.47 -2.56 -0.15", "Cl 2.56 2.47 -0.15", "Cl 0.04 5.01 -0.13", "Cl -5.00 -0.04 -0.13", "Cl -2.50 2.50 -0.15", "Cl 2.52 -2.52 -0.14", "Cu -1.23 1.23 -1.77", "Cu 1.30 1.23 -1.78", "Cu -1.23 -1.30 -1.78"]}}, "as_the_other_functionals_relaxed_it": {"rev-vdW-DF2": {"lattice_longer_by_percent": 1.3, "bond_from_its_Al_to_Cl_ang": 2.47}, "vdW-DF2": {"lattice_longer_by_percent": 5.4, "bond_from_its_Al_to_Cl_ang": 2.52}}, "orbital_levels_from_the_vacuum_eV": {"about": "An empty level within 1.2 eV of the vacuum is left out.", "r²SCAN+rVV10": {"free_adsorbate": {"highest_filled": -8.32, "lowest_empty": -1.8}}}, "notes_on_the_results": {"doubts": ["In vdW-DF2 an atom of the slab far from the adsorbate moved by 0.2 Å, so that value may depend on the size of the cell, and compare two forms of the slab."]}, "runs_below": "They are those on the slab with its adsorbate, and any that ran out of memory. The references' had like inputs, and are left out with their warnings. The first steps were stopped after six on purpose, which the DFT code can call a failure.", "run_times": ["relaxations with a learned potential, and not DFT (76 atoms): 25 s on one shared H100.", "search for poses with the learned potential PET-MAD-S 1.6.0 and D3 (76 atoms): 1,604 s on 16 vCPUs (AMD EPYC).", "r²SCAN+rVV10 first steps from several poses in the DFT code, 2 runs (76 atoms): 1,013 to 1,645 s each on 8 vCPUs (Intel Xeon).", "r²SCAN+rVV10 relaxation, 2 runs (76 atoms): 128 to 287 s each on 8 vCPUs (AMD EPYC).", "r²SCAN+rVV10 forces at displaced structures, for vibrations, in the DFT code (76 atoms): 2,877 s on 8 vCPUs (AMD EPYC).", "r²SCAN+rVV10 single point, 2 runs (76 atoms): 217 to 775 s each on 16 vCPUs (AMD EPYC).", "rev-vdW-DF2 relaxation (76 atoms): 133 s on 8 vCPUs (AMD EPYC).", "rev-vdW-DF2 single point (76 atoms): 95 s on 16 vCPUs (AMD EPYC).", "vdW-DF2 relaxation (76 atoms): 528 s on 8 vCPUs (AMD EPYC).", "vdW-DF2 single point (76 atoms): 108 s on 16 vCPUs (AMD EPYC)."]}